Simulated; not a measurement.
{"formula": "Ba2H3Br", "space_group": "P-3m1", "property": "core-level shift in X-ray photoemission", "of": {"line": "Ba 3d", "reference": "barium, in space group 229"}, "method": {"name": "r²SCAN without spin–orbit coupling, with a core electron taken out of one atom in a supercell of 48 atoms, and the valence electrons relaxed (ΔSCF). Our own script subtracts the reference crystal's result", "program": "VASP 6.6.1, with our DFT code and pydefect 0.10.1 for a charged supercell's images", "known_error": "Our only tests on halides were five lines of Cl, Br and I, whose shifts lay from 0.3 eV below rough measured ones to 1.7 above them, and in oxides with a gap most shifts were about 1 eV too high."}, "notes": ["The hole leaves the supercell charged. The screening part includes a correction of +0.43 eV for its periodic images, with the electrons' permittivity of 3.7 to 4.1 that our DFT code gives in r²SCAN.", "Counted from the valence band's top, as the known error's measurements of such crystals are too, a shift tells as much of that top as of the atom's charge. Counted from the Fermi level, as most spectra are, the line would lie higher by up to that top's real distance from the conduction band. The top is r²SCAN's, whose error differs between kinds of state, so a small shift between two crystals with unlike tops may be the functional's.", "A positive shift is a higher binding energy than the reference's. The initial-state part is from the level's depth in the ground state, and the screening part is positive where the hole is screened less well than in the reference. Satellites, vibrations and surfaces are left out.", "The level's depth is from the crystal's own cell, and the screening part from two runs of the supercell with the same settings, with the hole and without. There the hole's atom is a species of its own, and the others may have softer PAW files.", "The reference was calculated at its measured structure.", "The remaining notes are on the crystal's structure and ground state.", "The gap in r²SCAN is typically 20 to 30% too narrow, by our tests."], "structure": {"cell": {"a": 4.457, "c": 7.623}, "sites": [["Ba", "2d", "1/3", "2/3", 0.1967], ["H", "1a", 0, 0, 0], ["H", "2d", "1/3", "2/3", 0.8481], ["Br", "1b", 0, 0, 0.5]], "relaxed_in": "r²SCAN", "starting_structure": "a measured one from the Crystallography Open Database"}, "values": {"binding_energy_from_the_valence_band_top_eV": 780.04, "binding_energy_shift_eV": -0.46, "initial_state_part_eV": -2.07, "screening_part_eV": 1.6, "counted_from": "the valence band's top", "reference_counted_from": "the Fermi level"}, "ground_state": {"method": "r²SCAN", "program": "our DFT code", "energy_above_hull_meV_per_atom": 0, "magnetic_order": "none"}, "run_times": {"this_property": ["Our DFT code, r²SCAN DFPT permittivity and Born charges with their ground state (6 atoms, 196 k-points, further k-points of its own for the field's response): 13 s on 16 vCPUs (AMD EPYC).", "pydefect, image-charge correction: 2 s on 4 vCPUs (AMD EPYC).", "Its runs, timed or not, include those on its reference."]}}